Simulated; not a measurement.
{"formula": "Ba3Pd3Zn", "space_group": "Cmcm", "property": "plasma frequency and Fermi velocity", "method": {"name": "r²SCAN", "program": "The DFT code and BoltzTraP2 26.3.1", "known_error": "In our tests on 28 metals, its plasma frequencies missed the measured ones by 13% in the median and were mostly too high, most of all in the magnets Fe and FeSn, at 1.7 and 2.6 times the measured."}, "notes": ["BoltzTraP2 interpolated the bands from 700 irreducible k-points. The sums over the Fermi surface are at 300 K, without spin–orbit coupling. The plasma frequency is Drude's, unscreened. All electrons are taken to have one mean free path λ, which isn't calculated. Correlations that make electrons heavier are left out."], "structure": {"cell": {"a": 4.47, "b": 11.625, "c": 15.01}, "sites": [["Ba", "4c", 0, 0.0077, 0.25], ["Ba", "8f", 0, 0.2817, 0.1048], ["Pd", "4c", 0, 0.6996, 0.25], ["Pd", "8f", 0, 0.4342, 0.5791], ["Zn", "4a", 0, 0, 0]], "relaxed_in": "r²SCAN", "starting_structure": "a guess, made by putting other elements into another crystal's structure, and relaxing or resizing it with learned potentials"}, "values": {"plasma_frequency_eV": 2.33, "rms_fermi_velocity_1e5_m_per_s": 3.34, "resistivity_times_mean_free_path_1e-16_ohm_m2": 32.7, "lowest_plasma_frequency_eV": 2.14, "highest_plasma_frequency_eV": 2.63, "resistivity_times_mean_free_path_along_best_axis_1e-16_ohm_m2": 26.0, "resistivity_times_mean_free_path_along_worst_axis_1e-16_ohm_m2": 38.3}, "ground_state": {"method": "r²SCAN", "program": "dft", "energy_above_hull_meV_per_atom": 30, "magnetic_order": "none"}, "notes_on_the_results": {"notes": ["The plasma frequency is 2.63 eV along a, 2.20 along c and 2.14 along b, with a root mean square of 2.33. On their own k-mesh, these sums have 0.52 states per eV and atom at the Fermi level.", "The resistivity times λ is 26.0 × 10⁻¹⁶ Ω m² along a, 36.6 along b and 38.3 along c, with a harmonic mean of 32.7.", "The remaining notes are on the crystal's structure and ground state.", "Another structure of this formula, one from Alexandria in space group C2/m, lies 8 meV per atom below the crystal."]}, "run_times": {"this_property": ["r²SCAN single point with band energies, 7 runs (14 atoms, 180 k-points): from 9 s (bands at 50 k-points) to 60 s (bands at 320 k-points) on 16 vCPUs, summing to 3.6 min.", "BoltzTraP2, band interpolation and Boltzmann transport, 4 runs (14 atoms, 7 bands): from 2 s (50 irreducible k-points) to 5 s (700 irreducible k-points) on 4 vCPUs (AMD EPYC), summing to 12 s.", "Together these used 59 vCPU-minutes."]}}